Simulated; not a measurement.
{"material": "amorphous Be₀.₉Si₀.₁O₁.₁ on Si", "family": "amorphous insulators on silicon, germanium and other cubic channels", "design": {"channel": "Si", "host": "Be", "guest": "Si", "share": 0.1, "nitrogen": 0}, "what": "one periodic stack of amorphous Be₀.₉Si₀.₁O₁.₁ and Si(001), with two interfaces", "formula": "Be68O100Si96", "method": "A stack is periodic, with two abrupt interfaces on Si(001), and has no native oxide, interlayer, hydrogen or fixed charge. The insulator has just enough extra anions to take the electrons of the faces' cut bonds. The insulator was melted and quenched between the faces by the learned potential PET-MAD, with every mass set to 25 u, under restraints that keep the channel whole, its back bonds free of anions, the anions apart and the film unpolarised. Then r²SCAN relaxed it for up to about eight steps at one k-point, with the channel's inner planes held, and lined up the two sides by the potentials at their atoms. The insulator's edges are medians over 6 cells of the glass alone, which PET-MAD quenched and r²SCAN relaxed. They are from PBE0 with 1/ε∞ of exact exchange, in one snapshot of PET-MAD's zero-point and 300 K vibrations. The channel's edges are HSE06's at r²SCAN's lattice, with the valence edge raised as spin–orbit coupling raises r²SCAN's. The code is our DFT code, but for the channel's lattice and spin–orbit shift and the glass's ε∞, which are VASP's.", "check_against_measurements": {"summary": "This method failed its check, against internal photoemission from one group on 12 channels and photoemission from seven groups on silicon. Between channels, a change in the insulator's conduction edge over the channel's valence edge was 0.68 eV off (root mean square), where 0.5 was allowed and predicting no change gives 0.70. A change of insulator was 0.69 eV off for electrons, against 0.64, and 0.87 for holes, against 0.92. Without silica, both were about twice as far off as predicting no change. Against internal photoemission, the conduction edges of insulators other than silica lay 0.5 eV too low on silicon, on average, and 0.5 eV too high on germanium. Barriers for holes were 0.7 eV too high on average, and Al₂O₃'s and HfO₂'s on silicon 0.9 to 2.3 eV too high. Nine of the alloy channels weren't compared, SiGe among them. The channel's gap, which the barrier for electrons subtracts, is unchecked, as are the density, the permittivity and the bonds.", "properties": {}}, "caveats": ["The potential feels no long-range field, and it sets where the ions near the interface end up, and so the interface's dipole. Melting eight pairs again in r²SCAN moved their mean barriers by up to 0.7 eV, and the standard errors leave that out.", "A stack has a gap if r²SCAN gives it over 0.3 eV at its one k-point. The others are averaged in, and the mean is unsound if they are the majority.", "By our own rule, a cell is partly crystallised if its cations' strongest Bragg peak is over half a perfect crystal's. Glassy ones have 0.15 to 0.4 of it, and some lie between.", "The hybrid's gaps of these glasses can miss those of real films by about 2 eV either way. Silica's is 9.9 eV against a measured 8.9 (Afanas'ev and Stesmans, 2000)."], "this_stack": {"electron_barrier_ev": 2.226, "hole_barrier_ev": 5.14, "r2scan_gap_at_one_k_point_ev": 1.228}, "mean_of_all_stacks": {"electron_barrier_ev": 2.328, "hole_barrier_ev": 5.038, "percent_with_a_gap": 100.0}, "partly_crystallised": false, "strongest_bragg_peak_of_the_cations": 0.135, "mean_atom_of_the_channel_faces": {"bonds_to_insulator_anions": 2.0, "bonds_to_insulator_cations": 0.0, "bonds_along_the_face": 0.0, "share_with_under_four_bonds": 0.0}, "largest_force_left_ev_angstrom": 0.149, "quench_ps": 14.7, "structure_from_learned_potential": {"lattice_angstrom": [[10.88, 0.0, 0.0], [0.0, 10.88, 0.0], [0.0, 0.0, 29.975]], "sites_fractional": [["Si", 0.9868, 0.9616, 0.4588], ["Si", 0.2692, 0.2753, 0.4597], ["Si", 0.0152, 0.5224, 0.4519], ["Si", 0.2343, 0.7134, 0.4521], ["Si", 0.501, 0.0138, 0.4536], ["Si", 0.7206, 0.213, 0.4613], ["Si", 0.4857, 0.4753, 0.4518], ["Si", 0.7689, 0.7662, 0.4541], ["Si", 0.1275, 0.376, 0.4104], ["Si", 0.3655, 0.1288, 0.4104], ["Si", 0.1261, 0.8646, 0.4095], ["Si", 0.3756, 0.6138, 0.4063], ["Si", 0.6319, 0.3652, 0.4115], ["Si", 0.8768, 0.1161, 0.416], ["Si", 0.6221, 0.8746, 0.4104], ["Si", 0.8752, 0.6287, 0.4069], ["Si", 0.9982, 0.2461, 0.3671], ["Si", 0.2461, 0.9988, 0.3647], ["Si", 0.0002, 0.7499, 0.3617], ["Si", 0.2475, 0.4944, 0.3616], ["Si", 0.4987, 0.2482, 0.3643], ["Si", 0.7499, 0.0008, 0.3651], ["Si", 0.5004, 0.7484, 0.3641], ["Si", 0.7494, 0.4978, 0.3645], ["Si", 0.125, 0.125, 0.3176], ["Si", 0.375, 0.375, 0.3176], ["Si", 0.125, 0.625, 0.3176], ["Si", 0.375, 0.875, 0.3176], ["Si", 0.625, 0.125, 0.3176], ["Si", 0.875, 0.375, 0.3176], ["Si", 0.625, 0.625, 0.3176], ["Si", 0.875, 0.875, 0.3176], ["Si", 0.0, 0.0, 0.2722], ["Si", 0.25, 0.25, 0.2722], ["Si", 0.0, 0.5, 0.2722], ["Si", 0.25, 0.75, 0.2722], ["Si", 0.5, 0.0, 0.2722], ["Si", 0.75, 0.25, 0.2722], ["Si", 0.5, 0.5, 0.2722], ["Si", 0.75, 0.75, 0.2722], ["Si", 0.125, 0.375, 0.2268], ["Si", 0.375, 0.125, 0.2268], ["Si", 0.125, 0.875, 0.2268], ["Si", 0.375, 0.625, 0.2268], ["Si", 0.625, 0.375, 0.2268], ["Si", 0.875, 0.125, 0.2268], ["Si", 0.625, 0.875, 0.2268], ["Si", 0.875, 0.625, 0.2268], ["Si", 0.0, 0.25, 0.1815], ["Si", 0.25, 0.0, 0.1815], ["Si", 0.0, 0.75, 0.1815], ["Si", 0.25, 0.5, 0.1815], ["Si", 0.5, 0.25, 0.1815], ["Si", 0.75, 0.0, 0.1815], ["Si", 0.5, 0.75, 0.1815], ["Si", 0.75, 0.5, 0.1815], ["Si", 0.125, 0.125, 0.1361], ["Si", 0.375, 0.375, 0.1361], ["Si", 0.125, 0.625, 0.1361], ["Si", 0.375, 0.875, 0.1361], ["Si", 0.625, 0.125, 0.1361], ["Si", 0.875, 0.375, 0.1361], ["Si", 0.625, 0.625, 0.1361], ["Si", 0.875, 0.875, 0.1361], ["Si", 0.999, 0.0016, 0.0888], ["Si", 0.2507, 0.2489, 0.0891], ["Si", 0.9974, 0.5034, 0.0922], ["Si", 0.2484, 0.7511, 0.0923], ["Si", 0.5014, 0.9995, 0.0899], ["Si", 0.7494, 0.2501, 0.0921], ["Si", 0.4995, 0.5002, 0.0901], ["Si", 0.748, 0.7541, 0.089], ["Si", 0.1183, 0.3769, 0.0474], ["Si", 0.3795, 0.1241, 0.043], ["Si", 0.1265, 0.8717, 0.0452], ["Si", 0.3743, 0.6304, 0.0471], ["Si", 0.6267, 0.3728, 0.046], ["Si", 0.8693, 0.1293, 0.0449], ["Si", 0.6243, 0.8775, 0.0417], ["Si", 0.8807, 0.6329, 0.0455], ["Si", 0.9736, 0.2762, 0.0011], ["Si", 0.2737, 0.972, 0.0015], ["Si", 0.0258, 0.7298, 0.9968], ["Si", 0.2263, 0.523, 0.0062], ["Si", 0.5279, 0.2292, 0.9984], ["Si", 0.7337, 0.022, 0.9965], ["Si", 0.4793, 0.7649, 0.998], ["Si", 0.7717, 0.4868, 0.0058], ["Be", 0.0692, 0.7743, 0.8141], ["O", 0.0539, 0.7071, 0.6194], ["O", 0.3622, 0.653, 0.6055], ["Be", 0.179, 0.3305, 0.8272], ["O", 0.967, 0.9115, 0.8846], ["O", 0.7574, 0.9021, 0.8179], ["O", 0.3698, 0.0376, 0.6136], ["O", 0.7034, 0.4592, 0.8091], ["O", 0.2522, 0.24, 0.9235], ["O", 0.531, 0.6894, 0.9557], ["O", 0.9546, 0.1392, 0.641], ["O", 0.8743, 0.0569, 0.5638], ["Be", 0.9123, 0.6064, 0.8628], ["Si", 0.7211, 0.6905, 0.6057], ["O", 0.629, 0.1263, 0.9812], ["O", 0.2523, 0.8432, 0.6409], ["O", 0.9452, 0.4623, 0.4927], ["O", 0.3778, 0.8713, 0.9844], ["Be", 0.9996, 0.0539, 0.599], ["O", 0.7353, 0.0416, 0.63], ["Be", 0.242, 0.1107, 0.6177], ["Be", 0.2565, 0.1842, 0.7808], ["O", 0.4735, 0.3045, 0.9548], ["O", 0.1239, 0.6196, 0.4675], ["O", 0.4474, 0.845, 0.5693], ["Be", 0.9917, 0.412, 0.5367], ["Be", 0.6719, 0.014, 0.8139], ["O", 0.0443, 0.6844, 0.8561], ["O", 0.3574, 0.6335, 0.8478], ["Be", 0.4306, 0.1417, 0.6397], ["Be", 0.9064, 0.6551, 0.7734], ["Be", 0.7225, 0.7743, 0.8334], ["O", 0.3413, 0.2486, 0.6258], ["O", 0.2908, 0.4588, 0.9635], ["Be", 0.6194, 0.0336, 0.6611], ["Be", 0.7069, 0.6376, 0.7159], ["Be", 0.3087, 0.7111, 0.6475], ["O", 0.874, 0.8651, 0.4724], ["Be", 0.0697, 0.412, 0.674], ["Be", 0.8012, 0.2431, 0.8804], ["O", 0.1362, 0.1062, 0.5777], ["Be", 0.9412, 0.5259, 0.7063], ["Be", 0.5658, 0.6894, 0.7658], ["O", 0.1812, 0.0599, 0.7752], ["Be", 0.1848, 0.4384, 0.7541], ["Be", 0.518, 0.9502, 0.5435], ["Be", 0.1421, 0.9929, 0.5431], ["O", 0.679, 0.6817, 0.6579], ["O", 0.547, 0.1542, 0.6677], ["O", 0.2011, 0.0246, 0.9584], ["O", 0.2139, 0.2306, 0.5062], ["O", 0.2043, 0.8216, 0.8113], ["O", 0.5772, 0.5282, 0.8867], ["Be", 0.8875, 0.1977, 0.8217], ["Be", 0.6078, 0.3756, 0.8895], ["Si", 0.1956, 0.9238, 0.685], ["O", 0.292, 0.2416, 0.8351], ["Be", 0.4158, 0.3278, 0.8419], ["O", 0.7822, 0.6684, 0.8596], ["O", 0.3444, 0.0418, 0.8865], ["Be", 0.9042, 0.895, 0.93], ["O", 0.6998, 0.6991, 0.4945], ["O", 0.0042, 0.1701, 0.7278], ["O", 0.6014, 0.0301, 0.7656], ["O", 0.8372, 0.6058, 0.594], ["O", 0.0448, 0.4371, 0.7254], ["Si", 0.8104, 0.1737, 0.6382], ["O", 0.0233, 0.9186, 0.61], ["O", 0.6021, 0.6491, 0.5738], ["O", 0.5373, 0.2782, 0.8627], ["O", 0.9711, 0.5048, 0.6559], ["Be", 0.22, 0.9722, 0.9081], ["Be", 0.3126, 0.5216, 0.6007], ["O", 0.257, 0.4758, 0.6459], ["O", 0.5867, 0.3261, 0.7349], ["O", 0.0284, 0.2137, 0.9579], ["Be", 0.8691, 0.1195, 0.7233], ["O", 0.7258, 0.5355, 0.9562], ["O", 0.9557, 0.7928, 0.7792], ["O", 0.3878, 0.3712, 0.4754], ["Be", 0.0604, 0.794, 0.8963], ["O", 0.9346, 0.2554, 0.8683], ["Si", 0.5943, 0.4368, 0.7715], ["O", 0.6054, 0.1173, 0.4659], ["Be", 0.8152, 0.4398, 0.9272], ["O", 0.7655, 0.2571, 0.5965], ["O", 0.5336, 0.5153, 0.5033], ["Be", 0.6197, 0.6187, 0.5213], ["O", 0.1274, 0.6223, 0.9866], ["Be", 0.3418, 0.7545, 0.7316], ["O", 0.4607, 0.4099, 0.796], ["O", 0.3559, 0.432, 0.5659], ["Be", 0.0159, 0.3077, 0.7542], ["Be", 0.6272, 0.2302, 0.7015], ["O", 0.8047, 0.9636, 0.9549], ["O", 0.2877, 0.8875, 0.7265], ["O", 0.6356, 0.0141, 0.5526], ["O", 0.6113, 0.9172, 0.6846], ["O", 0.7569, 0.8305, 0.5898], ["O", 0.4231, 0.8334, 0.8601], ["Be", 0.2761, 0.7866, 0.8596], ["Be", 0.8483, 0.4332, 0.7991], ["O", 0.1836, 0.0659, 0.6674], ["Si", 0.3433, 0.3514, 0.9325], ["O", 0.1249, 0.2901, 0.6623], ["Be", 0.0153, 0.0293, 0.8624], ["Be", 0.4085, 0.3142, 0.5857], ["O", 0.8602, 0.9873, 0.741], ["O", 0.5979, 0.6957, 0.8192], ["Be", 0.6317, 0.9161, 0.7357], ["Be", 0.8785, 0.9329, 0.7918], ["Be", 0.9772, 0.8302, 0.6489], ["Be", 0.4641, 0.0787, 0.7682], ["Be", 0.3113, 0.5209, 0.6912], ["Be", 0.1372, 0.1491, 0.9367], ["O", 0.9357, 0.5464, 0.8072], ["O", 0.3705, 0.4172, 0.8848], ["O", 0.1884, 0.5552, 0.7871], ["Be", 0.1258, 0.8259, 0.5984], ["O", 0.0651, 0.0032, 0.5018], ["Be", 0.4545, 0.4075, 0.529], ["Be", 0.6124, 0.1665, 0.8555], ["Be", 0.4586, 0.7283, 0.8277], ["O", 0.8438, 0.5993, 0.7301], ["O", 0.8952, 0.3063, 0.7841], ["O", 0.1102, 0.4237, 0.8539], ["O", 0.0617, 0.8696, 0.6958], ["O", 0.225, 0.8866, 0.5598], ["Be", 0.8623, 0.2045, 0.5479], ["O", 0.4377, 0.9648, 0.501], ["O", 0.412, 0.7095, 0.7734], ["Be", 0.2584, 0.1586, 0.8773], ["Be", 0.712, 0.8114, 0.682], ["O", 0.313, 0.419, 0.7258], ["Be", 0.1107, 0.208, 0.5393], ["Si", 0.7549, 0.9754, 0.5795], ["O", 0.3879, 0.9892, 0.7989], ["Si", 0.9805, 0.58, 0.6078], ["O", 0.772, 0.2001, 0.691], ["O", 0.7301, 0.3344, 0.9085], ["O", 0.5969, 0.5616, 0.7413], ["Be", 0.6605, 0.2607, 0.557], ["Be", 0.9924, 0.3831, 0.8773], ["O", 0.7466, 0.1611, 0.8401], ["Be", 0.0704, 0.1655, 0.6775], ["O", 0.0469, 0.4949, 0.5728], ["Be", 0.2546, 0.9371, 0.7811], ["Be", 0.6128, 0.5963, 0.9342], ["Be", 0.9271, 0.8736, 0.7185], ["O", 0.1292, 0.0865, 0.8852], ["Be", 0.0857, 0.5463, 0.8267], ["Be", 0.3054, 0.6235, 0.7992], ["O", 0.5263, 0.2969, 0.5574], ["Be", 0.4303, 0.5403, 0.875], ["O", 0.9813, 0.7801, 0.9483], ["O", 0.1529, 0.3031, 0.7772], ["O", 0.3867, 0.1925, 0.7555], ["O", 0.6657, 0.7721, 0.7387], ["Be", 0.2504, 0.3354, 0.65], ["Be", 0.3411, 0.8535, 0.525], ["Be", 0.4715, 0.7096, 0.5823], ["O", 0.316, 0.7504, 0.494], ["O", 0.8557, 0.8243, 0.677], ["O", 0.5688, 0.0323, 0.8527], ["O", 0.8732, 0.3859, 0.9834], ["O", 0.9139, 0.49, 0.8958], ["Be", 0.411, 0.3315, 0.7494], ["O", 0.7493, 0.2441, 0.5148], ["O", 0.3237, 0.6612, 0.6943], ["Be", 0.6705, 0.5837, 0.8455], ["O", 0.1991, 0.8334, 0.899], ["Be", 0.3343, 0.9085, 0.5984], ["Be", 0.0482, 0.0882, 0.7711], ["O", 0.9859, 0.2695, 0.5431], ["O", 0.9617, 0.0615, 0.8127], ["Si", 0.4313, 0.9775, 0.8507]]}, "structure_after_r2scan": {"lattice_angstrom": [[10.88, 0.0, 0.0], [0.0, 10.88, 0.0], [0.0, 0.0, 29.975]], "sites_fractional": [["Si", 0.9896, 0.9645, 0.4556], ["Si", 0.276, 0.2777, 0.4577], ["Si", 0.0135, 0.5245, 0.4508], ["Si", 0.2334, 0.7111, 0.4513], ["Si", 0.5004, 0.0156, 0.4509], ["Si", 0.7169, 0.2135, 0.4585], ["Si", 0.4886, 0.4798, 0.4488], ["Si", 0.7727, 0.7719, 0.4529], ["Si", 0.1279, 0.3774, 0.411], ["Si", 0.3658, 0.1303, 0.4086], ["Si", 0.129, 0.8649, 0.4087], ["Si", 0.3751, 0.6165, 0.4049], ["Si", 0.634, 0.3681, 0.4099], ["Si", 0.877, 0.1185, 0.4149], ["Si", 0.6232, 0.8761, 0.4099], ["Si", 0.8754, 0.6313, 0.4064], ["Si", 0.9996, 0.248, 0.3664], ["Si", 0.2466, 0.999, 0.3636], ["Si", 0.0015, 0.7507, 0.3612], ["Si", 0.2476, 0.4941, 0.3613], ["Si", 0.5, 0.2496, 0.3633], ["Si", 0.7504, 0.0013, 0.3644], ["Si", 0.5014, 0.75, 0.3633], ["Si", 0.7514, 0.5002, 0.3635], ["Si", 0.125, 0.125, 0.3176], ["Si", 0.375, 0.375, 0.3176], ["Si", 0.125, 0.625, 0.3176], ["Si", 0.375, 0.875, 0.3176], ["Si", 0.625, 0.125, 0.3176], ["Si", 0.875, 0.375, 0.3176], ["Si", 0.625, 0.625, 0.3176], ["Si", 0.875, 0.875, 0.3176], ["Si", 0.0, 0.0, 0.2722], ["Si", 0.25, 0.25, 0.2722], ["Si", 0.0, 0.5, 0.2722], ["Si", 0.25, 0.75, 0.2722], ["Si", 0.5, 0.0, 0.2722], ["Si", 0.75, 0.25, 0.2722], ["Si", 0.5, 0.5, 0.2722], ["Si", 0.75, 0.75, 0.2722], ["Si", 0.125, 0.375, 0.2268], ["Si", 0.375, 0.125, 0.2268], ["Si", 0.125, 0.875, 0.2268], ["Si", 0.375, 0.625, 0.2268], ["Si", 0.625, 0.375, 0.2268], ["Si", 0.875, 0.125, 0.2268], ["Si", 0.625, 0.875, 0.2268], ["Si", 0.875, 0.625, 0.2268], ["Si", 0.0, 0.25, 0.1815], ["Si", 0.25, 0.0, 0.1815], ["Si", 0.0, 0.75, 0.1815], ["Si", 0.25, 0.5, 0.1815], ["Si", 0.5, 0.25, 0.1815], ["Si", 0.75, 0.0, 0.1815], ["Si", 0.5, 0.75, 0.1815], ["Si", 0.75, 0.5, 0.1815], ["Si", 0.125, 0.125, 0.1361], ["Si", 0.375, 0.375, 0.1361], ["Si", 0.125, 0.625, 0.1361], ["Si", 0.375, 0.875, 0.1361], ["Si", 0.625, 0.125, 0.1361], ["Si", 0.875, 0.375, 0.1361], ["Si", 0.625, 0.625, 0.1361], ["Si", 0.875, 0.875, 0.1361], ["Si", 0.998, 0.0024, 0.0889], ["Si", 0.2497, 0.2499, 0.0892], ["Si", 0.9977, 0.5037, 0.0918], ["Si", 0.2479, 0.7513, 0.0919], ["Si", 0.5009, 0.9994, 0.0898], ["Si", 0.7485, 0.2509, 0.092], ["Si", 0.4982, 0.5011, 0.0901], ["Si", 0.7472, 0.7546, 0.0891], ["Si", 0.1179, 0.3771, 0.0464], ["Si", 0.3776, 0.1247, 0.0431], ["Si", 0.1243, 0.8725, 0.0448], ["Si", 0.373, 0.6298, 0.0462], ["Si", 0.6244, 0.3737, 0.0456], ["Si", 0.8679, 0.1298, 0.0446], ["Si", 0.6224, 0.8764, 0.0411], ["Si", 0.8799, 0.6343, 0.0451], ["Si", 0.971, 0.2774, 0.001], ["Si", 0.2729, 0.9723, 0.0017], ["Si", 0.0254, 0.7304, 0.9961], ["Si", 0.2245, 0.5244, 0.0054], ["Si", 0.5268, 0.2283, 0.9989], ["Si", 0.7311, 0.0226, 0.9971], ["Si", 0.4762, 0.7653, 0.9971], ["Si", 0.7703, 0.4879, 0.0059], ["Be", 0.0647, 0.77, 0.8083], ["O", 0.0837, 0.6896, 0.6021], ["O", 0.3758, 0.6559, 0.6068], ["Be", 0.1743, 0.3339, 0.8273], ["O", 0.9591, 0.9155, 0.8837], ["O", 0.7473, 0.9051, 0.8107], ["O", 0.3738, 0.0401, 0.6088], ["O", 0.6981, 0.4607, 0.8072], ["O", 0.2484, 0.2432, 0.9228], ["O", 0.526, 0.6926, 0.9534], ["O", 0.9539, 0.1363, 0.6365], ["O", 0.8793, 0.0527, 0.5586], ["Be", 0.9078, 0.6118, 0.8607], ["Si", 0.734, 0.6867, 0.6022], ["O", 0.6267, 0.1262, 0.9806], ["O", 0.2627, 0.8506, 0.6396], ["O", 0.9392, 0.4668, 0.4916], ["O", 0.3745, 0.8717, 0.9828], ["Be", 0.0031, 0.0519, 0.5948], ["O", 0.732, 0.0437, 0.622], ["Be", 0.2455, 0.1119, 0.6126], ["Be", 0.2397, 0.1847, 0.7779], ["O", 0.4704, 0.3015, 0.9548], ["O", 0.1209, 0.6215, 0.4678], ["O", 0.449, 0.8443, 0.5664], ["Be", 0.9884, 0.3991, 0.5315], ["Be", 0.636, 0.9869, 0.8021], ["O", 0.0386, 0.69, 0.8525], ["O", 0.3641, 0.624, 0.8438], ["Be", 0.4309, 0.1454, 0.6352], ["Be", 0.9048, 0.6435, 0.7692], ["Be", 0.7182, 0.7752, 0.8284], ["O", 0.3405, 0.2508, 0.6196], ["O", 0.2903, 0.4623, 0.962], ["Be", 0.6169, 0.0319, 0.6535], ["Be", 0.6996, 0.6309, 0.711], ["Be", 0.3059, 0.7151, 0.6452], ["O", 0.8783, 0.8697, 0.4718], ["Be", 0.0674, 0.4158, 0.6716], ["Be", 0.8054, 0.2526, 0.8827], ["O", 0.1383, 0.1046, 0.5742], ["Be", 0.938, 0.5303, 0.7018], ["Be", 0.557, 0.6824, 0.7619], ["O", 0.1634, 0.062, 0.7698], ["Be", 0.1727, 0.4456, 0.7529], ["Be", 0.5215, 0.9412, 0.538], ["Be", 0.1509, 0.9952, 0.5382], ["O", 0.6955, 0.6771, 0.6549], ["O", 0.5459, 0.1519, 0.6644], ["O", 0.1998, 0.0265, 0.9584], ["O", 0.2299, 0.229, 0.5055], ["O", 0.1943, 0.8298, 0.8077], ["O", 0.5779, 0.5305, 0.8851], ["Be", 0.8878, 0.2091, 0.8238], ["Be", 0.6077, 0.3761, 0.8875], ["Si", 0.202, 0.9305, 0.6819], ["O", 0.2865, 0.2424, 0.8339], ["Be", 0.4146, 0.3232, 0.8414], ["O", 0.7784, 0.6731, 0.8551], ["O", 0.3449, 0.0457, 0.8866], ["Be", 0.8997, 0.8965, 0.9302], ["O", 0.7066, 0.7071, 0.4946], ["O", 0.0036, 0.1832, 0.7223], ["O", 0.572, 0.0107, 0.7563], ["O", 0.8488, 0.603, 0.5886], ["O", 0.0378, 0.4393, 0.7227], ["Si", 0.8095, 0.1732, 0.6335], ["O", 0.0212, 0.9144, 0.6086], ["O", 0.6108, 0.6516, 0.5719], ["O", 0.5394, 0.2755, 0.8601], ["O", 0.9833, 0.5201, 0.653], ["Be", 0.2169, 0.9761, 0.9086], ["Be", 0.324, 0.5274, 0.5987], ["O", 0.2666, 0.4769, 0.6425], ["O", 0.6111, 0.3152, 0.7349], ["O", 0.0245, 0.2139, 0.9576], ["Be", 0.875, 0.1239, 0.7183], ["O", 0.7241, 0.5415, 0.9565], ["O", 0.9632, 0.774, 0.77], ["O", 0.3929, 0.3754, 0.4732], ["Be", 0.0534, 0.7995, 0.8944], ["O", 0.9384, 0.2704, 0.869], ["Si", 0.5936, 0.4283, 0.7685], ["O", 0.6003, 0.1213, 0.4653], ["Be", 0.8134, 0.4493, 0.927], ["O", 0.7576, 0.2699, 0.5987], ["O", 0.5393, 0.5216, 0.5001], ["Be", 0.6261, 0.6225, 0.5189], ["O", 0.1264, 0.6233, 0.9846], ["Be", 0.33, 0.7559, 0.7303], ["O", 0.4573, 0.4019, 0.7919], ["O", 0.3633, 0.44, 0.5627], ["Be", 0.0104, 0.3099, 0.7522], ["Be", 0.6306, 0.2238, 0.6984], ["O", 0.8005, 0.9648, 0.9548], ["O", 0.2905, 0.8951, 0.7247], ["O", 0.6467, 0.9902, 0.5432], ["O", 0.6088, 0.9104, 0.6743], ["O", 0.7735, 0.8281, 0.5902], ["O", 0.4112, 0.8375, 0.8539], ["Be", 0.2623, 0.8046, 0.8546], ["Be", 0.8429, 0.4316, 0.798], ["O", 0.187, 0.0719, 0.6633], ["Si", 0.3425, 0.3519, 0.9326], ["O", 0.1227, 0.297, 0.6567], ["Be", 0.0122, 0.0337, 0.8636], ["Be", 0.4122, 0.3183, 0.5806], ["O", 0.8937, 0.9997, 0.7449], ["O", 0.5936, 0.6985, 0.815], ["Be", 0.5987, 0.9008, 0.7247], ["Be", 0.8639, 0.9744, 0.7963], ["Be", 0.9707, 0.8673, 0.6537], ["Be", 0.4413, 0.0789, 0.7621], ["Be", 0.3042, 0.525, 0.6889], ["Be", 0.1352, 0.1514, 0.9374], ["O", 0.9318, 0.543, 0.8056], ["O", 0.3743, 0.4138, 0.8842], ["O", 0.181, 0.5622, 0.7855], ["Be", 0.1174, 0.8208, 0.5902], ["O", 0.0698, 0.0098, 0.4984], ["Be", 0.4611, 0.4146, 0.5256], ["Be", 0.6187, 0.1647, 0.8524], ["Be", 0.4532, 0.7266, 0.8248], ["O", 0.8355, 0.5929, 0.7267], ["O", 0.891, 0.3061, 0.7826], ["O", 0.1128, 0.4329, 0.854], ["O", 0.0669, 0.8786, 0.6938], ["O", 0.2256, 0.8871, 0.557], ["Be", 0.8745, 0.1832, 0.533], ["O", 0.4348, 0.9627, 0.4979], ["O", 0.4054, 0.7058, 0.7699], ["Be", 0.2553, 0.1619, 0.8773], ["Be", 0.7168, 0.8105, 0.6783], ["O", 0.3, 0.4295, 0.7256], ["Be", 0.118, 0.2013, 0.5332], ["Si", 0.7612, 0.9683, 0.5739], ["O", 0.3682, 0.0039, 0.7978], ["Si", 0.9937, 0.5727, 0.6006], ["O", 0.7719, 0.1852, 0.6874], ["O", 0.7293, 0.3437, 0.9086], ["O", 0.5899, 0.5535, 0.7377], ["Be", 0.67, 0.2728, 0.5559], ["Be", 0.9952, 0.3962, 0.8786], ["O", 0.7534, 0.1719, 0.8439], ["Be", 0.0716, 0.1721, 0.673], ["O", 0.0434, 0.4622, 0.5718], ["Be", 0.2417, 0.9442, 0.7782], ["Be", 0.6109, 0.5993, 0.9336], ["Be", 0.9391, 0.8627, 0.7259], ["O", 0.1281, 0.0879, 0.885], ["Be", 0.0825, 0.5511, 0.8258], ["Be", 0.308, 0.6122, 0.7967], ["O", 0.5332, 0.3036, 0.5542], ["Be", 0.4315, 0.5385, 0.8749], ["O", 0.9804, 0.7823, 0.9472], ["O", 0.1461, 0.3094, 0.7769], ["O", 0.3697, 0.1968, 0.7506], ["O", 0.6478, 0.7671, 0.7323], ["Be", 0.2462, 0.3393, 0.6411], ["Be", 0.3423, 0.8514, 0.5221], ["Be", 0.4805, 0.7125, 0.5815], ["O", 0.3165, 0.7442, 0.4936], ["O", 0.8565, 0.8394, 0.6817], ["O", 0.5624, 0.0334, 0.8439], ["O", 0.8724, 0.3889, 0.9828], ["O", 0.9126, 0.5018, 0.8957], ["Be", 0.3829, 0.3373, 0.7505], ["O", 0.7524, 0.24, 0.5127], ["O", 0.3068, 0.6654, 0.6925], ["Be", 0.6664, 0.5854, 0.8428], ["O", 0.1925, 0.84, 0.8961], ["Be", 0.3364, 0.9089, 0.5957], ["Be", 0.0263, 0.0797, 0.7656], ["O", 0.9905, 0.2563, 0.5313], ["O", 0.9578, 0.0734, 0.8156], ["Si", 0.422, 0.9836, 0.8478]]}, "definitions": "The barrier for holes is the channel's valence edge less the insulator's, and that for electrons is the insulator's conduction edge less the channel's. By our own rule, the glass's valence edge passes over one filled level for every 20 anions, which in oxides usually puts it 0.2 to 0.7 eV under the highest, and with nitrogen can put it further. Its conduction edge passes over up to as many empty levels that are spread over fewer than ten atoms.", "run_times": ["r²SCAN and HSE06 on the channel's crystal in our DFT code (8 atoms): 26 s on 16 vCPUs (Intel Xeon).", "melt, quench and vibrations of the glass with PET-MAD, 6 runs (145 atoms): 2,583 to 5,007 s each on 4 vCPUs (AMD EPYC).", "r²SCAN relaxation of the glass in our DFT code, 6 runs (145 atoms): 66 to 202 s each on 16 vCPUs (AMD EPYC).", "levels of the glass in our DFT code, once with HSE06 and twice with dielectric-dependent PBE0, 6 runs (145 atoms): 202 to 421 s each on 16 vCPUs (AMD EPYC, Intel Xeon).", "melt and quench of the insulator on the channel with PET-MAD, 10 runs (264 atoms): 854 to 2,635 s each on 16 vCPUs (AMD EPYC, Intel Xeon).", "r²SCAN relaxation of the stack in our DFT code, 10 runs (264 atoms): 91 to 209 s each on 16 vCPUs (AMD EPYC, Intel Xeon)."]}